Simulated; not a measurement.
{"formula": "Ba3Sn2P4", "space_group": "P2_1/c", "property": "point defect", "of": {"defect": "interstitial H"}, "method": {"name": "DD-RSH-CAM supercell at one k-point, with the atoms held where r²SCAN+rVV10 left them after a search in PBEsol, and corrected for its size", "program": "VASP 6.6.1, with our DFT code for the band gap and the permittivities, and pydefect 0.10.1 for the correction", "known_error": "Hydrogen's levels were 0.13 eV from measured ones on average in eight semiconductors."}, "notes": ["Charges from +1 to −1 were calculated, in a supercell of 108 atoms whose images lie 13.1 Å apart. There, at one mean-value k-point, away from Γ, VASP relaxed 13 defect structures with PBEsol, and then, with r²SCAN+rVV10, the best at each charge that the defect held. A relaxation stops, often at its first step in the second functional, once it is predicted to gain under 4 meV more in the first or 8 meV in the second, and that gain is counted. One that runs out of steps may have up to 50 meV left. The size correction (after Kumagai and Oba) uses a static permittivity of 16.8 to 18.2 by axis.", "VASP then ran DD-RSH-CAM on three of the defect's structures and on the perfect cell, with the atoms held. Those are the states that were stable in r²SCAN or might become so, and the hybrid hasn't tested any other charge. The valence-band top is the perfect cell's highest level, moved by r²SCAN's step from its k-point to the true top, and the gap of 1.4 eV is DD-RSH-CAM's by our DFT code. These values leave out spin–orbit coupling, which hardly changes the ground state's gap. DD-RSH-CAM's share of exact exchange falls from 100% at short range to 11% at long range, which is the inverse of the crystal's electronic permittivity, and is half way between at 0.4 Å.", "Only its likeliest places were calculated, so a lower one may have been missed. Only the nearest neighbours are listed, so longer bonds may be left out."], "caution": "The crystal's structure or ground state is in some doubt; see the notes after the results.", "structure": {"cell": {"a": 7.906, "b": 19.331, "c": 7.878, "beta": 112.82}, "sites": [["Ba", "4e", 0.1813, 0.1955, 0.0515], ["Ba", "4e", 0.233, 0.0614, 0.5481], ["Ba", "4e", 0.2968, 0.688, 0.9302], ["Sn", "4e", 0.2276, 0.5055, 0.5542], ["Sn", "4e", 0.3542, 0.6203, 0.413], ["P", "4e", 0.0268, 0.5571, 0.7099], ["P", "4e", 0.0694, 0.6793, 0.1989], ["P", "4e", 0.4421, 0.1897, 0.8166], ["P", "4e", 0.4688, 0.072, 0.2811]], "relaxed_in": "r²SCAN+rVV10", "starting_structure": "a measured one from the Crystallography Open Database"}, "values": {"host_band_gap_eV": 1.43, "stable_charges": [1, -1], "transition_levels": [{"charges": "+1/-1", "above_valence_band_eV": 1.23, "below_conduction_band_eV": 0.2}]}, "ground_state": {"method": "r²SCAN+rVV10", "program": "our DFT code", "energy_above_hull_meV_per_atom": 0, "magnetic_order": "none"}, "notes_on_the_results": {"notes": ["As the Fermi level rises through the gap, the defect's charge goes from +1 to −1. (+1/−1) lies 1.23 eV above the valence-band top and 0.20 eV below the conduction-band bottom. It takes more than one electron at once (negative U), and there the charge 0 lies 0.18 eV higher by a hydrogen-like estimate.", "Counting from the valence-band top, the study from r²SCAN+rVV10's energies, in HSE06's gap of 1.3 eV, has (+1/−1) at 1.10 eV. That puts (+1/−1) 0.24 eV below HSE06's conduction-band bottom.", "At a charge of +1, it has 1 P at 1.44 Å. At a charge of −1, it has 4 Ba at 2.59 to 2.63 Å and 3 P at 2.92 to 3.08 Å.", "The remaining notes are on the crystal's structure and ground state.", "At its size, the gap in r²SCAN+rVV10 is typically 20 to 40% too narrow, by our tests, and can be under half the real one."]}, "run_times": {"this_property": ["Our DFT code, r²SCAN DFPT permittivity and Born charges with their ground state (36 atoms, 24 k-points, further k-points of its own for the field's response): 3.0 min on 16 vCPUs (AMD EPYC).", "Our DFT code, RPA@r²SCAN dielectric matrix at one q-point with its ground state (36 atoms, 1 k-point, 4,629 empty bands, 100 eV screening cutoff): 9.2 min on 16 vCPUs (Intel Xeon).", "Our DFT code, DD-RSH-CAM single point (36 atoms, 6 k-points): 3.9 min on 32 vCPUs (Intel Xeon).", "Our DFT code, DD-RSH-CAM's screened stand-in single point with band energies (36 atoms, 6 k-points, bands at 2 k-points): 9.2 min on 32 vCPUs (Intel Xeon).", "Our DFT code, r²SCAN single point (36 atoms, 10 k-points): 37 s on 4 vCPUs (AMD EPYC).", "Our DFT code, r²SCAN single point (36 atoms, 48 k-points): 29 s on 16 vCPUs (AMD EPYC).", "Our DFT code, r²SCAN single point with band energies, 3 runs (36 atoms, 10 k-points): from 17 s (bands at 10 k-points) to 42 s (bands at 43 k-points) on 16 vCPUs (AMD EPYC), summing to 78 s.", "Our DFT code, HSE06 single point with band energies (36 atoms, 6 k-points, bands at 3 k-points): 5.1 min on 32 vCPUs (AMD EPYC).", "Our DFT code, r²SCAN single point with band energies (36 atoms, 20 k-points, bands at 4 k-points): 21 s on 16 vCPUs (AMD EPYC).", "Our DFT code, r²SCAN DFPT Γ-point phonons, permittivity and Born charges with their ground state (36 atoms, 24 k-points, further k-points of its own for the field's response): 8.5 min on 16 vCPUs (AMD EPYC).", "pydefect, finite-size charge corrections, 24 runs: 2 to 8 s each on 4 vCPUs (AMD EPYC), summing to 84 s.", "Its runs, timed or not, include those on the perfect crystal, and the semilocal search for the defect's structures."]}}